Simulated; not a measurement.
{"formula": "Ca3RuGa3Ge2", "space_group": "P-62m", "property": "optical response and colour of a metal", "method": {"name": "r²SCAN", "program": "dft", "known_error": "In our tests on 21 metals, its reflectance near 633 nm missed the measured one by 4 percentage points in the median, but by 19 to 28 in copper, TiN and AuAl₂, and in an earlier test by 38 in VN."}, "notes": ["The spectrum is that of independent particles, without local fields or spin–orbit coupling. The free electrons' damping isn't calculated, but taken as 0.1 eV. The transitions between bands are smeared by 0.1 eV, and their lifetimes, which would smooth peaks and dips, are left out.", "A reflectance is a flat surface's at normal incidence, and the colour is that of its mirror reflection in daylight. They and ε are means over polarisations. The film is free-standing and has that mean ε, and the sunlight is AM1.5G. The sphere is far smaller than the wavelength, and a value for a range is a mean over photon energy. The dip is the lowest clear local minimum from 390 to 750 nm, and its place is only rough.", "The lowest plasmon is taken as the first energy at which ε₁ rises through zero with an ε₂ under 2, or under 5 if that zero is sharp. The strongest peak of energy loss can lie far higher. Over 8 eV ε₁ often grazes zero, so the plasmon can be many eV wide, and another zero could have counted. Its energy hasn't been tested against measurement."], "structure": {"cell": {"a": 6.915, "c": 4.343}, "sites": [["Ca", "3f", 0.4171, 0, 0], ["Ru", "1a", 0, 0, 0], ["Ga", "3g", 0.7698, 0, 0.5], ["Ge", "2d", "1/3", "2/3", 0.5]], "relaxed_in": "r²SCAN", "starting_structure": "a calculated one from the Alexandria database"}, "values": {"unscreened_plasma_energy_of_free_electrons_eV": 3.44, "least_unscreened_plasma_energy_over_polarisations_eV": 2.68, "polarisation_of_plasmon_and_onset": "across c", "lowest_plasmon_eV": 14.06, "interband_onset_eV": null, "reflectance_percent": {"450 nm": 49, "550 nm": 49, "633 nm": 48, "650 nm": 47}, "permittivity_at_633_nm": {"ε1": 7.3, "ε2": 18}, "dip_in_reflectance": {"wavelength_nm": 700, "reflectance_percent": 43}, "interband_ε2": {"0.5 eV": 15, "0.75 eV": 22, "1 eV": 37, "1.25 eV": 19, "1.5 eV": 20, "2 eV": 18, "3 eV": 13, "5 eV": 7.5}, "colour_CIELAB": {"L*": 76, "a*": -3, "b*": 1, "C*": 4}, "sunlight_absorbed_by_an_opaque_piece_percent": 48, "daylight_through_a_10_nm_film_percent": 23, "width_of_hyperbolic_range_eV": 0.0, "absorption_of_a_small_sphere_in_water_um2_per_um3": {"400 to 700 nm": 14, "700 to 1350 nm": 6.3}, "mean_interband_ε2_from_800_to_2500_nm": 24}, "ground_state": {"method": "r²SCAN", "program": "dft", "energy_above_hull_meV_per_atom": 116, "magnetic_order": "none"}, "notes_on_the_results": {"notes": ["The free electrons' plasma energy is 3.44 eV (3.8 across c and 2.7 along c). The plasmon is given for light polarised across c, where the crystal conducts best. That polarisation's ε₁ first rises through zero at 0.70 eV, but with an ε₂ of 18 that is too damped to count as a plasmon. The lowest zero that is sharp, or has little loss, is the plasmon at 14.06 eV.", "Up to 8 eV, the mean ε₂ of the transitions between bands has local peaks of 37 at 1.0 eV and 22 at 2.4 eV. For light polarised across c, the ε₂ of the transitions between bands is already over 1 at 0.3 eV, the lowest energy that is looked at, so no onset is given. A clear window, in which it stays under 1 just above the plasmon, is looked for only where the plasmon lies under 5 eV.", "Between 0.5 and 5 eV, a small sphere of it in water absorbs with its most prominent peak at 1.68 eV, where its cross-section for each volume is 10 μm² per μm³ and ε is 2.5 + 11i for the polarisation that absorbs most. By 5 eV that cross-section has risen further, to 64. The sphere's plasmon needs ε₁ near −3.5 and a small ε₂.", "From 2.53 eV to 4.42 eV, ε₁ is negative for one polarisation and positive for another, and that is the widest of several such stretches. But to count as hyperbolic it has to be larger in size than ε₂ in both, and no such range is 0.05 eV wide. Within that stretch it comes nearest at 3.83 eV, where ε is −4.5 + 12i across c and 3.6 + 9.8i along c."]}, "run_times": {"this_property": ["r²SCAN single point with independent-particle optics (9 atoms, 490 k-points, 130 bands, k·p interpolation between the k-points): 3.2 min on 4 vCPUs (Intel Xeon)."]}}